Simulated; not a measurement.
{"material": "amorphous Y₄₇Hf₂₇Zr₂₆ oxide", "family": "amorphous high-κ oxides", "design": {"base": "Y", "second": "Zr", "second_percent": 26, "third": "Hf", "third_percent": 27, "fourth": null, "fourth_percent": 0, "nitrogen": 0}, "nominal_atomic_percent": {"Hf": 9.76, "O": 63.83, "Y": 17.0, "Zr": 9.4}, "method": "One cell of this glass, which learned potentials quenched from the melt and DFT then relaxed. One cell's values scatter about the glass's. Springs kept the hot anions from pairing. So fast a quench leaves more disorder than a real glass has, and the composition may really crystallise or unmix. VASP then calculated the cells in r²SCAN+rVV10 at one k-point, without spin. A cell counts as relaxed if no force is over 0.15 eV/Å. A learned potential proposes how the ions follow a strain or a field, and directions in which it slides are pinned. That can leave one cell's modulus a fifth too high. The moduli are Voigt's averages, an upper bound. Neighbours are counted within 1.32 times the cation's usual distance to its three nearest anions, and their means are over the cations. The mean bond length averages each kind of bond's median. The formation energy is from the elements' crystals and molecules, whose runs had their own cutoff and k-meshes, with no correction. The electrons' responses are plain r²SCAN's. The spectrum is of independent electrons on a finer mesh, with the empty bands raised by HSE06's shift. Tauc's line is fitted where α is 30,000 to 200,000 per cm, and no gap is given where it ends well below the cells' lowest transitions. The index is at 633 nm, from ε∞ in a finite field, with that spectrum's dispersion.", "check_against_measurements": {"summary": "Against measurements on dense films and bulk glasses of oxides and oxynitrides, this method's mean error, and its root-mean-square error in a change, were: density 1% low and 5% (45 cases); Young's modulus 18% low and 21% (29 cases); index 1% high and 3% (34 cases); dielectric constant κ 3% low and 37% (76 cases); Tauc gap 13% low and 23% (31 cases, and 1 with no value). Over amorphous materials of all sorts, they were 1% high and 2% for 50 bond lengths, and 1% high and 13% for 53 coordination numbers. No formation energy or thermal conductivity was compared.", "properties": {"density": {"bar": "met", "least_change_taken_as_resolved": "12%"}, "Young's modulus": {"bar": "missed, with an error in a change of 21% (23% among films), against a bar of 11% and 64% for predicting no change", "least_change_taken_as_resolved": "26%"}, "refractive index": {"bar": "missed, with an error in a change of 4.1% among films, against a bar of 3.5% and 19% for predicting no change", "least_change_taken_as_resolved": "7%"}, "dielectric constant κ": {"bar": "missed, with an error in a change of 37% (45% among films), against a bar of 15% and 90% for predicting no change", "least_change_taken_as_resolved": "57%"}, "Tauc gap": {"bar": "missed, with an error in a change of 23%, against a bar of 9% and 39% for predicting no change", "least_change_taken_as_resolved": "26%"}, "mean bond length": {"bar": "missed, with an error in a change of 2.7% among films, against a bar of 2% and 22% for predicting no change", "least_change_taken_as_resolved": "4%"}, "mean coordination number": {"bar": "missed, with an error in a change of 13% (15% among films), against a bar of 10% and 69% for predicting no change", "least_change_taken_as_resolved": "17%"}}}, "atoms_in_the_cell": {"Hf": 10, "O": 62, "Y": 16, "Zr": 9}, "density_g_per_cm3": 6.692, "youngs_modulus_gpa": 146.667, "mean_coordination": 6.629, "mean_bond_length_angstrom": 2.218, "formation_energy_ev_per_atom": -3.806, "static_dielectric_constant": 20.098, "refractive_index": 2.086, "tauc_gap_ev": 5.23, "bulk_modulus_gpa": 107.047, "shear_modulus_gpa": 57.668, "electronic_dielectric_constant": 4.223, "hse06_gap_between_levels_at_gamma_ev": 5.168, "failures": [], "structure_from_the_learned_potential": {"cubic_cell_side_angstrom": 10.773, "positions_angstrom": {"Hf": [[9.365, 8.777, 2.504], [1.441, 3.009, 9.136], [7.06, 3.565, 3.582], [2.376, 9.34, 9.434], [9.951, 3.382, 6.459], [5.29, 6.299, 3.944], [1.616, 2.742, 3.155], [4.018, 6.25, 9.573], [6.966, 9.169, 5.863], [9.632, 3.813, 1.616]], "O": [[0.186, 10.052, 2.904], [8.502, 2.277, 7.598], [0.254, 1.775, 7.823], [5.463, 7.496, 2.322], [3.715, 5.27, 4.274], [2.41, 4.906, 9.402], [6.112, 10.424, 4.333], [0.175, 3.995, 10.718], [5.298, 7.903, 5.115], [2.623, 3.644, 1.623], [10.142, 6.474, 0.441], [8.079, 4.818, 8.058], [2.483, 9.813, 0.674], [7.859, 8.158, 1.286], [5.646, 2.636, 4.697], [8.306, 10.659, 5.946], [1.816, 7.665, 5.749], [7.704, 7.019, 9.53], [4.801, 2.326, 10.351], [0.284, 10.331, 5.507], [0.484, 9.889, 9.428], [8.29, 10.554, 2.807], [3.037, 7.689, 8.259], [7.818, 8.319, 3.923], [5.875, 4.771, 2.354], [2.351, 7.577, 2.886], [2.297, 7.503, 10.571], [5.134, 7.716, 10.481], [6.466, 10.496, 0.867], [0.556, 4.591, 2.758], [8.253, 4.375, 0.076], [10.351, 6.891, 8.529], [0.288, 2.382, 5.086], [4.98, 5.702, 7.747], [2.797, 2.588, 7.664], [10.289, 5.187, 5.647], [8.445, 9.739, 8.793], [6.736, 5.261, 4.872], [10.604, 2.051, 2.339], [4.416, 9.926, 2.244], [9.603, 9.944, 0.761], [4.351, 10.307, 9.839], [2.229, 1.496, 10.272], [9.842, 1.518, 10.479], [8.434, 2.772, 4.944], [5.499, 10.712, 6.862], [0.049, 4.28, 8.146], [2.88, 2.358, 4.758], [5.546, 4.895, 10.258], [2.764, 10.41, 7.712], [5.983, 8.384, 7.65], [10.492, 7.547, 3.734], [8.008, 7.436, 6.378], [7.997, 2.499, 2.032], [5.586, 2.772, 7.521], [8.532, 4.976, 2.848], [2.432, 1.093, 2.333], [2.937, 10.169, 4.928], [2.124, 4.855, 6.214], [7.429, 1.176, 9.742], [3.72, 5.873, 0.95], [4.933, 2.04, 2.096]], "Y": [[0.706, 0.392, 0.897], [8.806, 6.349, 4.646], [3.873, 8.826, 6.539], [4.041, 3.924, 6.175], [6.901, 6.255, 0.772], [6.872, 1.58, 6.191], [1.489, 5.593, 0.842], [1.722, 1.024, 6.273], [4.311, 1.196, 8.39], [6.388, 9.363, 9.598], [9.657, 8.355, 9.953], [1.36, 6.251, 7.558], [1.519, 5.886, 4.397], [9.648, 0.766, 4.312], [6.827, 3.273, 9.241], [4.315, 0.886, 3.906]], "Zr": [[6.893, 6.48, 7.73], [4.531, 3.847, 1.07], [3.572, 8.092, 1.406], [6.409, 9.377, 2.62], [3.959, 0.72, 0.786], [1.318, 9.079, 4.336], [9.582, 5.278, 9.493], [9.34, 0.755, 8.682], [8.196, 0.791, 0.892]]}}, "structure_relaxed_by_dft": {"cubic_cell_side_angstrom": 10.76, "positions_angstrom": {"Hf": [[9.356, 8.742, 2.475], [1.432, 3.01, 9.121], [7.042, 3.566, 3.58], [2.367, 9.328, 9.424], [9.936, 3.376, 6.457], [5.278, 6.286, 3.937], [1.606, 2.731, 3.161], [4.014, 6.239, 9.564], [6.964, 9.165, 5.877], [9.618, 3.816, 1.611]], "O": [[0.175, 10.024, 2.89], [8.492, 2.276, 7.593], [0.249, 1.781, 7.812], [5.471, 7.485, 2.322], [3.703, 5.256, 4.265], [2.412, 4.895, 9.399], [6.124, 10.429, 4.332], [0.167, 4.01, 10.703], [5.316, 7.903, 5.103], [2.603, 3.635, 1.616], [10.114, 6.495, 0.481], [8.084, 4.801, 8.019], [2.475, 9.8, 0.671], [7.819, 8.192, 1.238], [5.635, 2.638, 4.693], [8.312, 10.653, 5.937], [1.822, 7.652, 5.749], [7.722, 6.968, 9.511], [4.806, 2.315, 10.338], [0.281, 10.317, 5.492], [0.472, 9.898, 9.412], [8.281, 10.539, 2.78], [3.034, 7.675, 8.255], [7.832, 8.308, 3.899], [5.852, 4.771, 2.36], [2.363, 7.556, 2.89], [2.303, 7.492, 10.56], [5.135, 7.698, 10.473], [6.417, 10.529, 0.882], [0.542, 4.58, 2.759], [8.242, 4.366, 0.074], [10.369, 6.89, 8.543], [0.292, 2.379, 5.074], [4.961, 5.691, 7.722], [2.791, 2.585, 7.654], [10.282, 5.188, 5.654], [8.425, 9.709, 8.748], [6.727, 5.259, 4.873], [10.588, 2.047, 2.336], [4.403, 9.906, 2.257], [9.588, 9.942, 0.747], [4.339, 10.27, 9.822], [2.23, 1.496, 10.251], [9.817, 1.543, 10.473], [8.425, 2.784, 4.937], [5.5, 10.683, 6.846], [0.05, 4.281, 8.135], [2.877, 2.354, 4.754], [5.548, 4.889, 10.241], [2.759, 10.397, 7.709], [5.98, 8.367, 7.656], [10.49, 7.528, 3.731], [8.001, 7.428, 6.369], [7.983, 2.5, 2.042], [5.586, 2.761, 7.52], [8.5, 4.995, 2.824], [2.43, 1.086, 2.345], [2.933, 10.156, 4.929], [2.112, 4.83, 6.209], [7.413, 1.144, 9.714], [3.719, 5.865, 0.947], [4.919, 2.055, 2.101]], "Y": [[0.713, 0.402, 0.895], [8.8, 6.341, 4.642], [3.871, 8.809, 6.534], [4.04, 3.913, 6.165], [6.901, 6.242, 0.775], [6.866, 1.579, 6.182], [1.482, 5.597, 0.847], [1.721, 1.019, 6.269], [4.305, 1.194, 8.391], [6.388, 9.346, 9.613], [9.64, 8.353, 9.929], [1.366, 6.243, 7.543], [1.511, 5.873, 4.395], [9.634, 0.762, 4.292], [6.829, 3.26, 9.236], [4.303, 0.879, 3.905]], "Zr": [[6.878, 6.457, 7.703], [4.513, 3.841, 1.068], [3.577, 8.076, 1.407], [6.405, 9.373, 2.622], [3.971, 0.707, 0.786], [1.315, 9.063, 4.328], [9.557, 5.284, 9.472], [9.329, 0.747, 8.672], [8.182, 0.797, 0.897]]}}, "run_times": ["melt and quench on the learned potential PET-MAD-S 1.6 (with VASP's single points, to correct its pressure), 6 runs (97 to 102 atoms): 7,887 to 11,535 s each on 4 vCPUs (AMD EPYC).", "r²SCAN+rVV10 relaxation in VASP, 6 runs (97 to 102 atoms): 309 to 1,495 s each on 16 vCPUs (AMD EPYC, Intel Xeon).", "r²SCAN response to a field in VASP, 4 runs (97 to 102 atoms): 1,194 to 2,996 s each on 16 vCPUs (AMD EPYC, Intel Xeon).", "r²SCAN+rVV10 force constants in VASP, 4 runs (97 to 102 atoms): 559 to 823 s each on 16 vCPUs (AMD EPYC).", "r²SCAN+rVV10 elastic constants in VASP, 6 runs (97 to 102 atoms): 879 to 1,865 s each on 16 vCPUs (AMD EPYC).", "HSE06 levels in VASP, 4 runs (97 to 102 atoms): 279 to 501 s each on 16 vCPUs (AMD EPYC).", "r²SCAN optical spectrum in VASP, 4 runs (97 to 102 atoms): 802 to 942 s each on 16 vCPUs (AMD EPYC, Intel Xeon)."]}